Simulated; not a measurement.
{"formula": "CaY2Te4", "space_group": "P2/m", "property": "refractive index and optical absorption", "method": {"name": "r²SCAN with spin–orbit coupling, by independent particles, with the shift that would give HSE06's gap without the coupling, and without excitons, local fields or phonons", "program": "dft", "known_error": "In our tests it missed 15 measured gaps of compounds of Tl, Pb or Bi by 0.4 eV on average, mostly too low, and eight refractive indices were 4% too high."}, "notes": ["Each transition is smeared by 0.1 eV, which limits how well an onset is placed.", "The onsets share the error of HSE06's gap. In our tests on 150 semiconductors to which it gave 1 to 4 eV, HSE06 missed the measured gap by 0.3 eV on average, and was up to about 1 eV too narrow in ionic ones.", "The remaining notes are on the crystal's structure and ground state.", "Without spin–orbit coupling, a narrow gap in r²SCAN+rVV10 of a compound of Sb, Te, Hg or Tl can be too wide as well as too narrow.", "With spin–orbit coupling a gap in r²SCAN+rVV10 is usually too narrow, so it needn't be nearer the real one than the gap without."], "caution": "Some of these results are doubtful; see the notes after them.", "values": {"refractive_index_at_long_wavelengths": 2.72, "electronic_permittivity": 7.41, "refractive_index_at_589_nm": 3.26, "refractive_index_at_589_nm_by_polarisation": {"at 30° from c": 3.03, "along b": 3.28, "at 12° from a": 3.45}, "birefringence_at_long_wavelengths": 0.157, "birefringence_at_589_nm": 0.427, "abbe_number": null, "onset_of_direct_absorption_at_1_per_μm_eV": 2.24, "onset_above_band_gap_eV": 1.3, "onset_of_direct_absorption_at_10_per_μm_eV": 2.42, "direct_absorption_at_589_nm_per_μm": 0.13, "efficiency_of_an_ideal_solar_cell_0.5_μm_thick_by_direct_absorption_percent": 6.9}, "structure": {"cell": {"a": 7.498, "b": 4.386, "c": 7.654, "beta": 108.14}, "sites": [["Ca", "1a", 0, 0, 0], ["Y", "1f", 0, 0.5, 0.5], ["Y", "1g", 0.5, 0, 0.5], ["Te", "2m", 0.2474, 0, 0.7409], ["Te", "2n", 0.2597, 0.5, 0.2526]], "relaxed_in": "r²SCAN+rVV10", "starting_structure": "a calculated one from the Materials Project"}, "ground_state": {"method": "r²SCAN+rVV10", "program": "dft", "energy_above_hull_meV_per_atom": 13, "magnetic_order": "none"}, "notes_on_the_results": {"notes": ["Every transition is moved up by 0.32 eV, which without the coupling would make the least direct gap 1.22 eV, as in HSE06. The coupling narrows r²SCAN's least direct gap by 0.28 eV, to 0.62 eV, which the shift makes 0.94 eV. It narrows r²SCAN's band gap by 0.28 eV, and the same change turns the 1.22 eV in HSE06 into 0.94 eV.", "Direct absorption that is under 1 per μm, but can still matter in a thick piece, begins at the least direct gap of 0.94 eV. The absorption at 589 nm is rough: near that height above the edge, a sum on this k-mesh without the coupling can give over three times the converged absorption. The absorption that is given below without the coupling is the converged one.", "The polarisations' onsets lie close together: their spread, from where one reaches 1 per μm to where all do, is 0.06 eV.", "Up to 8 eV, the mean ε₂, smoothed, has peaks of 9.2 at 3.0 eV and 9.9 at 5.6 eV.", "Light of 589 nm lies above the direct gap, so the index there is the real part of a complex one, which we haven't tested and which can change fast with the wavelength. The mean index rises by 0.6194 from 656 to 486 nm, for an Abbe number of 3.7, which doesn't count, since the crystal absorbs at or near those wavelengths.", "Sunlight (AM1.5G) offers 51.5 mA/cm² above the band gap of 0.94 eV, of which a film 500 nm thick on a mirror, with no reflection at its front, absorbs 12.2. With only the radiative loss of a perfect absorber with that gap, a film's efficiency would be 6.9%.", "Without the coupling, by the same functional and shift, absorption would reach 1 per μm at 2.41 eV, which is 1.19 eV above its band gap of 1.22 eV; the spread between polarisations would be 0.14 eV; at 589 nm the absorption would be 0.09 per μm and the index 3.16; a film's efficiency would be 7.3%."]}, "run_times": {"this_property": ["r²SCAN single point, 2 runs (7 atoms): 7 s (36 k-points) and 22 s (150 k-points) on 4 vCPUs (Intel Xeon).", "r²SCAN single point with band energies, 2 runs (7 atoms, 96 k-points): 9 s (bands at 5 k-points) and 33 s (bands at 134 k-points) on 4 vCPUs.", "HSE06 single point with band energies (7 atoms, 54 k-points, bands at 3 k-points): 20 s on 16 vCPUs (AMD EPYC).", "r²SCAN+SOC single point with band energies (7 atoms, 54 k-points, with a search for the band edges over many further k-points): 12 s on 16 vCPUs (AMD EPYC).", "r²SCAN+SOC single point with independent-particle optics (7 atoms, 250 k-points, 2,000-point k-mesh for the optics, 114 empty bands): 16 min on 32 vCPUs (AMD EPYC).", "r²SCAN single point with independent-particle optics (7 atoms, 250 k-points, 2,000-point k-mesh for the optics, 57 empty bands): 2.4 min on 16 vCPUs (AMD EPYC).", "r²SCAN single point with independent-particle optics (7 atoms, 128 k-points, 57 empty bands): 13 min on 4 vCPUs (AMD EPYC).", "Together these used 10 vCPU-hours."]}}